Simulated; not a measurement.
{"step": "NO* → N* + O*", "face": "C49-TiSi₂(021)", "about": "Part of a network of reactions for the thermal atomic layer deposition of TiSi2 on itself. The slab was cut from the crystal at rev-vdW-DF2's lattice (a = 3.537, b = 13.585, c = 3.572 Å), and is 8.6 Å thick, with its lowest 56% of atoms held and Si outermost. In rev-vdW-DF2 it had the lowest surface energy, by only 0.1%, of 34 endings of 9 low-index faces that aren't polar, each in its smallest cell, at chemical potentials midway between those of the film's equilibria with its two neighbouring solids. In rev-vdW-DF2's tests of this slab with Cl, CO and an adatom, a finer k-mesh than the energies' moved an energy of adsorption by up to 0.010 eV (0.7%), a wider cell (where the site was the same) by 0.01 eV (0.8%), and more held layers by 0.04 eV (3.3%), where the percentages are of those energies' mean size. By rev-vdW-DF2's static energies this ending would take up more Si even at the film's Si-poor limit, so a lone fragment here binds to a face that would probably be partly covered. The solid TiSi2 of a cycle's reactions is the usual form, against which this one's static energy is -0.015 eV an atom in rev-vdW-DF2. The film is taken to be this form of the crystal, though it may grow in another, or be amorphous.", "method": "Plane-wave PAW DFT in our DFT code. rev-vdW-DF2 made the structures and vibrations, from starts that learned potentials proposed, and r²SCAN+rVV10, optB88-vdW and RPBE are single points on those structures. optB88-vdW is close kin to rev-vdW-DF2, so their agreement shows little, and RPBE has no dispersion, so it binds large fragments too weakly. A star marks what is adsorbed. Each fragment is alone in its cell on a clean face, where a film that grows is crowded and rough. Energies are electronic, with no zero-point energy unless they say so. The slab is Ti30Si60, with its lowest 50 atoms held, in a cell of 1.36 nm² by 22.5 Å, with a dipole correction. Its k-mesh is 2×2 shifted for structures and 3×3 for energies, which are extrapolated from a Gaussian smearing of 0.2 eV. Each energy had a search for lower electronic states. rev-vdW-DF2's also tested for a magnet, and the other methods have spin only where it found one. Wavenumbers are with the slab held still, so by the reduced mass the stretch of a bond to one of its atoms is too low, by up to about half where that atom is much the lighter. Reactants and products are each at their lowest found, and apart, from runs that aren't among those timed here. Atoms count as bonded within 1.22 times the sum of their covalent radii plus 0.1 Å, and hollows of different stacking aren't told apart.", "search": "The learned potential PET-MAD began 18 scans and 40 guesses with the bonds half made, and refined the lowest, which it also tried at 24 other places. Another learned potential climbed from 32 copies of the lowest tops. DFT tried 4 of the lowest paths, and a lower one may exist. Moves between sites and conformers are taken to be faster than the step. One calculator jumped between all these structures, which is the likely cause of any warning on its trajectory's energy.", "known_errors": ["Against 15 barriers of small molecules on Ru, Rh, Ir and NiAl, derived from measurements (three are those of functionals that match molecular beams, one of them RPBE), the mean absolute error was 0.41 eV (46% of the mean size) in rev-vdW-DF2, 0.50 (55%) in r²SCAN+rVV10, 0.35 (39%) in optB88-vdW and 0.16 (18%) in RPBE. On average rev-vdW-DF2 put the 7 from the gas 0.56 eV (77%) too low, the 5 splittings on the surface 0.29 eV (31%) too low and the 3 recombinations 0.28 eV (22%) too high. In rev-vdW-DF2, 29 differences between them of over 0.2 eV (0.87 on average) were 58% off, and 86% had the right sign. So rev-vdW-DF2 missed our pass mark (0.2 eV and 25%, with differences under 50% off and 85% right in sign). RPBE met it. Trends between faces are barely tested. No measured case had a halogen, a precursor or a large ligand, or was on Mo or a silicide.", "A random 162 steps were searched again on PET-MAD alone, about three times as hard and from another seed. In rev-vdW-DF2 its top was over 0.1 eV lower (about 14% of a typical barrier) in 24, and that much higher in 11. Only 10 of the lower ones were converged saddles that lead to the products, and those were at most 0.5 eV lower.", "As a test of the program alone, VASP made r²SCAN+rVV10 single points on the same structures for 1099 steps of smaller fragments without spin. Its barriers differed from our DFT code's by a mean 0.004 eV (0.6% of their mean size), and by at most 0.03."], "outcome": "The top is a saddle that was converged on DFT's forces, with a negative curvature along its mode. DFT relaxations from its two sides gave the structures before and after it. Those could stop at 0.05 eV/Å, so either may be a shelf and no true minimum.", "top_above_the_reactants_eV": {"rev-vdW-DF2": 0.06, "r²SCAN+rVV10": 0.11, "optB88-vdW": 0.03, "RPBE": 0.08, "range": "0.08 eV, of values near zero (0.08 eV without RPBE)"}, "reaction_energy_eV": {"rev-vdW-DF2": -3.32, "r²SCAN+rVV10": -3.49, "optB88-vdW": -3.37, "RPBE": -3.3, "range": "0.19 eV, 6% of their mean size (0.17 eV without RPBE)", "signs": "agree"}, "rates": {"about": "By transition-state theory, at kT/h over the highest in free energy of the top and the two sides, with no tunnelling, diffusion or count of equivalent paths. Where two fragments meet, a constant is per site, and is to be multiplied by both coverages. The adsorbate's atoms vibrate harmonically on a rigid slab, with imaginary modes and those under 50 cm⁻¹ raised to that, which understates the entropy of what is loosely bound.", "°C": [200, 300, 400], "forward": {"rev-vdW-DF2_zero_point_change_to_the_top_eV": -0.04, "rev-vdW-DF2_prefactor_over_the_top_at_300_°C_per_s": "9.9e+12", "log10_rate_constant_per_s": {"rev-vdW-DF2": [12.7, 12.8, 12.9], "r²SCAN+rVV10": [12.2, 12.4, 12.5], "optB88-vdW": [13.0, 13.0, 13.1], "RPBE": [12.5, 12.6, 12.7], "range": [0.8, 0.6, 0.6], "range_without_RPBE": [0.8, 0.6, 0.6]}}, "backward": {"rev-vdW-DF2_zero_point_change_to_the_top_eV": -0.04, "rev-vdW-DF2_prefactor_over_the_top_at_300_°C_per_s": "8.7e+12", "log10_rate_constant_per_s": {"rev-vdW-DF2": [-22.7, -16.5, -12.1], "r²SCAN+rVV10": [-25.0, -18.3, -13.6], "optB88-vdW": [-22.9, -16.6, -12.2], "RPBE": [-22.7, -16.4, -12.0], "range": [2.3, 1.9, 1.6], "range_without_RPBE": [2.3, 1.8, 1.5]}}}, "in_rev-vdW-DF2": {"apart": {"NO*": "N to 1 Si and 2 Ti; O to 1 Si and 1 Ti", "N*": "N to 2 Si and 2 Ti", "O*": "O to 1 Si and 2 Ti"}, "along_the_path": {"before": {"eV_against_the_top_on_the_structures_mesh": -0.05, "parting_N1–O2_Å": 1.5, "bonded": "N to 1 Si and 2 Ti; O to 1 Si and 1 Ti"}, "top": {"eV_against_the_top_on_the_structures_mesh": 0.0, "parting_N1–O2_Å": 1.69, "bonded": "N to 1 Si and 2 Ti; O to 1 Si and 1 Ti"}, "after": {"eV_against_the_top_on_the_structures_mesh": -2.11, "parting_N1–O2_Å": 2.73, "bonded": "N to 2 Si and 1 Ti; O to 2 Si and 1 Ti"}}, "at_the_top": {"bonds_to_the_slab_Å": {"N1–Si(s)": [1.79], "N1–Ti(s)": [2.06, 2.19], "O2–Si(s)": [1.73], "O2–Ti(s)": [2.17]}, "own_bonds_Å": {"N1–O2": 1.69}, "bader_charge_e": -2.29, "bader_charges_e": {"N1": -1.22, "O2": -1.08}, "work_function_eV": {"clean": 4.95, "with_it": 4.89}, "d_band_centre_of_the_bonded_atoms_when_clean_eV": 1.01, "largest_move_of_a_slab_atom_Å": 0.99, "wavenumbers_cm-1": "472i 226 282 311 544 660", "structure_Å": "N1 0.00 0.00 -0.19; O2 -0.14 -1.42 0.71; Ti(s) -1.70 0.43 -1.28; Ti(s) 0.83 -1.76 -1.20; Si(s) 1.67 0.51 0.19; Si(s) -1.58 -2.20 0.14"}}, "notes_on_the_results": {"doubts": ["NO* moves an atom of the slab by 0.99 Å, so it doesn't simply lie on the face as that was cut.", "The top moves an atom of the slab by 0.99 Å, so it doesn't simply lie on the face as that was cut."]}, "run_times": ["a search for a fragment's poses with the learned potential PET-MAD (92 atoms): 150 s on 16 vCPUs (AMD EPYC).", "a search for a step's saddles with the learned potential PET-MAD (92 atoms): 891 s on 16 vCPUs (AMD EPYC).", "rev-vdW-DF2 search for a saddle and its ends in our DFT code, with the learned potential PET-MAD choosing the steps, 2 runs (92 atoms): 752 to 3,545 s each on 16 vCPUs (Intel Xeon).", "rev-vdW-DF2 relaxation of a slab in our DFT code (90 atoms): 52 s on 16 vCPUs (Intel Xeon).", "rev-vdW-DF2 single point on a slab in our DFT code, with a search for lower electronic states, 3 runs (90 to 92 atoms): 19 to 493 s each on 16 vCPUs (AMD EPYC).", "r²SCAN+rVV10 single point on a slab in our DFT code, with a search for lower electronic states, 2 runs (90 to 92 atoms): 165 to 239 s each on 16 vCPUs (AMD EPYC, Intel Xeon).", "optB88-vdW single point on a slab in our DFT code, with a search for lower electronic states, 2 runs (90 to 92 atoms): 36 to 46 s each on 16 vCPUs (AMD EPYC).", "RPBE single point on a slab in our DFT code, with a search for lower electronic states, 2 runs (90 to 92 atoms): 32 to 59 s each on 16 vCPUs (AMD EPYC, Intel Xeon).", "searches for saddles and their ends with a learned potential, and not DFT (92 atoms): 26 s on one shared H100.", "rev-vdW-DF2 force constants of an adsorbate by finite differences in our DFT code (92 atoms): 209 s on 16 vCPUs (AMD EPYC)."]}